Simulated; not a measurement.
{"formula": "Ba2Mo3O10", "space_group": "C2/m", "property": "orbital make-up of the electronic states", "method": {"name": "r²SCAN+U (U = 2.7 eV on Mo), with Löwdin's projections of the states", "program": "our DFT code", "known_error": "In our tests on eleven compounds of Cr to Ni, VASP's U, which acts on other orbitals than our DFT code's, gave the d states 1 to 9 points more of the valence edge, in one made the lowest empty state another band's, and moved the d states' centre up by up to 0.4 eV and the anion's p down by up to 0.6 in the five where those were compared, while another choice of orbitals often changes a share by 10 to 60% of itself."}, "notes": ["Our DFT code projects the states on free atoms' orbitals, made orthogonal by Löwdin's method, and our own script averages over energy, so counts and shares are approximate.", "A shell's centre is the mean energy of the middle 80% of its filled states, over all its element's atoms, and its marks are the means around their 10% and 90% points. Its count includes its share of the bonds, so a formally empty shell has one too.", "What a shell has below the lowest energy that is counted, as in the 2s bands of N, O and F, is left out, so its count can be short.", "Energies are from the valence-band top, and states are counted down to −12 eV, or −17 for Ba 5p. A shell may have gaps between its marks, so its centre is a mean and needn't be a level. Weight in a distant band can pull a mark far out, and the centre too.", "The U lowers the filled states of the shell that it acts on and raises the empty ones, so these figures depend on its size.", "The shares of the highest filled and the lowest empty state are means over any states that are degenerate with them. Those within 0.3 eV can differ, since a flatter band nearby can outweigh that state.", "The rest of the states lies in shells that aren't named, such as most elements' outer s, or in no orbital, as between the atoms. Most metals' empty p shells aren't projected on, so their neighbours' counts and shares take in part of that weight.", "The empty d shell of Ba is projected on for the shares, and not for the counts.", "The d shell of Ba is wide enough to take in part of the neighbours' states, so its weight in the filled states can be too high.", "These states are calculated without spin–orbit coupling, which would split Ba 5p.", "The remaining notes are on the crystal's structure and ground state.", "The gap in r²SCAN+U may be too narrow, but a U on Mo or W can also open a gap in a crystal that is really a metal.", "r²SCAN+U can choose the wrong magnetic order, or give one to a crystal that really has none.", "A U can give moments to a compound with one d electron that really has none, as it does the metal SrVO₃, and VO₂, whose ions really pair."], "caution": "The crystal's structure or ground state is in some doubt; see the notes after the results.", "values": {"filled_shells": {"Ba 5p": {"electrons_per_atom": 5.9, "centre_eV": -11.88, "lower_mark_eV": -12.2, "upper_mark_eV": -10.8}, "Mo 4d": {"electrons_per_atom": 3.4, "centre_eV": -5.11, "lower_mark_eV": -6.9, "upper_mark_eV": -1.6}, "O 2p": {"electrons_per_atom": 4.9, "centre_eV": -3.79, "lower_mark_eV": -6.3, "upper_mark_eV": -1.9}}, "shares_within_0.3_eV_of_the_valence_band_top_percent": {"Mo 4d": 55, "O 2p": 41, "Ba 5d": 2, "the rest": 2}, "shares_within_0.3_eV_of_the_conduction_band_bottom_percent": {"Mo 4d": 66, "O 2p": 29, "Ba 5d": 2, "the rest": 3}, "shares_of_the_highest_filled_state_percent": {"Mo 4d": 54, "O 2p": 42, "Ba 5d": 2, "the rest": 2}, "shares_of_the_lowest_empty_state_percent": {"Mo 4d": 68, "O 2p": 27, "Ba 5d": 2, "the rest": 2}}, "structure": {"cell": {"a": 18.464, "b": 6.118, "c": 7.851, "beta": 113.03}, "sites": [["Ba", "4i", 0.1088, 0, 0.7203], ["Ba", "4i", 0.2106, 0, 0.3123], ["Mo", "4g", 0, 0.2384, 0], ["Mo", "4i", 0.3161, 0, 0.9856], ["Mo", "4i", 0.4215, 0, 0.5423], ["O", "4e", 0.25, 0.25, 0], ["O", "4h", 0, 0.2992, 0.5], ["O", "4i", 0.024, 0, 0.1807], ["O", "4i", 0.2735, 0, 0.7375], ["O", "4i", 0.3681, 0, 0.2473], ["O", "4i", 0.473, 0, 0.8014], ["O", "8j", 0.1027, 0.2672, 0.0194], ["O", "8j", 0.1427, 0.2744, 0.4819]], "relaxed_in": "r²SCAN+U (U = 2.7 eV on Mo)", "starting_structure": "a calculated one from the Alexandria database"}, "ground_state": {"method": "r²SCAN+U", "program": "our DFT code", "energy_above_hull_meV_per_atom": 90, "magnetic_order": "antiferromagnetic"}, "notes_on_the_results": {"notes": ["The highest energy at which Ba 5p holds most of the states is −11.58 eV, and the next band begins 3.90 eV above that.", "The remaining notes are on the crystal's structure and ground state.", "The electrons with a U may settle in several states, and this is the lowest that a search found in this cell.", "A U works against bonds between atoms of Mo or W, and favours moments in their place: in our tests with r²SCAN, it removed the pairs of MoO₂'s measured structure, and took the real La₂Mo₂O₇ from 9 to 67 meV per atom above the hull. Here such atoms have moments and lie near enough to bond, so those moments, the structure and any gap may be false, and the crystal may seem more stable than it is."]}, "run_times": {"this_property": ["Our DFT code, r²SCAN+U single point with density of states, 2 runs (30 atoms, 60 k-points, 560-point k-mesh for the density of states, spin-polarised): 8.4 to 10 min each on 16 vCPUs (AMD EPYC).", "Of these, the runs added for the analysis of the shells (methods run: r²SCAN+U) used 2.3 vCPU-hours.", "Of these, the runs added for the analysis of the band edges (methods run: r²SCAN+U) used 2.8 vCPU-hours.", "A calculation may also rest on runs that weren't added for it."]}}